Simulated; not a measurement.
{"formula": "Ag2ZnSiTe4", "space_group": "I-4", "property": "surface energy and band edges", "of": {"face": "(1 0 1)", "terminations": ["half a plane of Ag, with Te at 0.85 Å and Zn at 1.39 Å beneath it as cut", "half a plane of Ag, with Te at 0.76 Å beneath it as cut"]}, "method": {"name": "r²SCAN+rVV10 on a slab", "program": "dft"}, "notes": ["The cut leaves half of one plane on each side, and a face that ends in a whole plane can have very different values.", "The cut breaks 7.1 Ag–Te (2.75 to 2.79 Å) and 2.4 Zn–Te (2.63 Å) bonds per nm², for the two new faces together.", "The slab's two sides differ, so its energy and stress are their means, and any pair of numbers is in the order of the terminations.", "The slab is bare and stoichiometric. A learned potential (PET-OMat) chose its cut.", "The values leave out spin–orbit coupling.", "The remaining notes are on the crystal's structure and ground state.", "r²SCAN+rVV10 puts Cu's and Ag's filled d levels too high, so such a compound's gap is typically 0.6 to 1.1 eV too narrow, and can close.", "With spin–orbit coupling a gap in r²SCAN+rVV10 is usually too narrow, so it needn't be nearer the real one than the gap without."], "caution": "Some of these results are doubtful; see the notes after them.", "values": {"mean_surface_energy_J_per_m2": null, "ionisation_energy_eV": null, "electron_affinity_eV": null}, "structure": {"cell": {"a": 6.303, "c": 11.816}, "sites": [["Ag", "2a", 0, 0, 0], ["Ag", "2c", 0, 0.5, 0.25], ["Zn", "2b", 0, 0, 0.5], ["Si", "2d", 0, 0.5, 0.75], ["Te", "8g", 0.2243, 0.2593, 0.6269]], "relaxed_in": "r²SCAN+rVV10", "starting_structure": "a calculated one, made by putting other elements into a structure from the Materials Project or the Crystallography Open Database and relaxing it with the learned potential PET-OMat", "slab": {"atoms": 64, "thickness_A": 22.2, "surface_cell": {"a": 7.4, "b": 11.59, "gamma": 100.1}}}, "ground_state": {"method": "r²SCAN+rVV10", "program": "dft", "energy_above_hull_meV_per_atom": 1, "magnetic_order": "none"}, "notes_on_the_results": {"notes": ["As cut, the slab has an electric field inside, from a polar cut or from charge that passes between its sides, and it wasn't relaxed. Another termination of this face needn't have one. Such a field tilts a slab's levels, and makes its energy depend on its thickness. So its figures are unreliable, and none is given as a value."], "on_the_method": {"known_error": "None applies, since it gives no value."}}, "run_times": {"this_property": ["The learned potential PET-OMat, first guess at the structure, which DFT may not use (8 atoms): 7 s on 4 vCPUs (Intel Xeon).", "The learned potential PET-OMat, screening and relaxations of candidate slabs, 5 runs (at most 128 atoms): from 52 s (1 face) to 8.8 min (14 faces) on 16 vCPUs, summing to 13 min.", "r²SCAN+rVV10 single point, 28 runs: from 16 s (16 atoms, 30 k-points) to 8.1 min (64 atoms, 40 k-points, cell with vacuum) on 16 vCPUs, summing to 56 min.", "r²SCAN+rVV10 single point, 10 runs: from 10 s (8 atoms, 54 k-points) to 3.5 min (8 atoms, 891 k-points) on 4 vCPUs, summing to 6.5 min.", "r²SCAN+rVV10 relaxation in a fixed cell, 4 runs (cell with vacuum): from 53 s (40 atoms, 6 k-points, 8 steps) to 2.5 min (80 atoms, 4 k-points, 7 steps) on 16 vCPUs (AMD EPYC), summing to 5.8 min.", "r²SCAN+rVV10 single point with band energies, 2 runs (cell with vacuum): 1.7 min (40 atoms, 9 k-points, bands at 20 k-points) and 7.1 min (80 atoms, 6 k-points, bands at 14 k-points) on 16 vCPUs (AMD EPYC).", "r²SCAN+rVV10 single point with band energies, 2 runs (8 atoms, bands at 1 k-point): 9 s (32 k-points) and 12 s (75 k-points) on 4 vCPUs (AMD EPYC).", "HSE06 single point with band energies (8 atoms, 75 k-points, bands at 4 k-points): 33 s on 16 vCPUs (AMD EPYC).", "HSE06 single point (24 atoms, 4 k-points, cell with vacuum): 7.8 min on 16 vCPUs (Intel Xeon).", "Together these used 25 vCPU-hours.", "These runs were for 9 cuts of its faces together."]}}